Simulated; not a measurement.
{"formula": "ScIrSn", "space_group": "P-62m", "property": "Mössbauer parameters", "of": {"nucleus": "119Sn"}, "method": {"name": "r²SCAN", "program": "dft", "known_error": "In our tests its isomer shifts missed 27 measured ones by 0.12 mm/s on average, and its splittings were typically a quarter off, and too large for tin(II)."}, "notes": ["The parameters are for atoms at rest. Velocities are for the γ ray of 23.87 keV. The splitting has the sign of eQVzz, for the excited level's tabulated quadrupole moment Q of −132 mb (Stone, IAEA, INDC(NDS)-0833, 2021).", "The isomer shift is against CaSnO₃ or SnO₂, from the density at the nucleus by a straight line that is fitted to the measured shifts of 27 sites. How well it ranks similar crystals hasn't been tested.", "Spin–orbit coupling is left out, which can move the gradients at and beside Ir and Sn. In our tests it moved some heavy elements' by next to nothing, and Bi's in Bi₂Se₃ by over half."], "structure": {"cell": {"a": 7.518, "c": 3.46}, "sites": [["Sc", "3f", 0.3944, 0, 0], ["Ir", "1a", 0, 0, 0], ["Ir", "2d", "1/3", "2/3", 0.5], ["Sn", "3g", 0.7244, 0, 0.5]], "relaxed_in": "r²SCAN", "starting_structure": "a calculated one, made by putting other elements into a structure from the Materials Project or the Crystallography Open Database and relaxing it with the learned potential PET-OMat"}, "values": {"sites": {"Sn": {"isomer_shift_mm_per_s": 1.55, "quadrupole_splitting_mm_per_s": -1.02, "Vzz_1e21_V_per_m2": 12.2, "asymmetry": 0.26, "Vzz_axis": "along c"}}}, "ground_state": {"method": "r²SCAN", "program": "dft", "energy_above_hull_meV_per_atom": 0, "magnetic_order": "none"}, "notes_on_the_results": {"notes": ["By Löwdin's projections, Sn's valence shell holds 1.37 s and 3.02 p electrons, of which the p orbital along the axis of Vzz holds 0.91 electrons, and the two across it 1.05 each on average. These counts move charge from anions to cations, so they compare only between sites with like neighbours, and to about 0.03 electron. In our tests an imbalance of under 0.2 electron followed the gradient poorly. In a few test crystals an s electron was worth about +3.6 mm/s of shift, and a p electron −0.4."]}, "run_times": {"this_property": ["r²SCAN single point with electric field gradients (9 atoms, 2,904 k-points): 19 s on 16 vCPUs (AMD EPYC).", "r²SCAN single point with electric field gradients (9 atoms, 1,458 k-points): 43 s on 4 vCPUs (AMD EPYC).", "r²SCAN single point (9 atoms, 686 k-points): 30 s on 4 vCPUs (AMD EPYC).", "Together these used 9.9 vCPU-minutes."]}}